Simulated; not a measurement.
{"property": "capture of carriers at a defect's level", "host": "α-Al₂O₃", "formula": "Al2O3", "space_group": "R-3c", "defect": "an interstitial H next to an interstitial O", "symbol": "H_i–O_i", "level": "(+1/0)", "series": ["Capture at the levels of H_i–O_i in α-Al₂O₃", "Capture at the (+1/0) level of H_i in α-Al₂O₃, alone and with a neighbouring defect", "Capture at the (+1/0) level of O_i in α-Al₂O₃, alone and with a neighbouring defect"], "method": "Every value is calculated by DFT, and not measured, in our plane-wave PAW DFT code. Each is under its method's name: the screened hybrid HSE06; DD-r²SCAN, which is r²SCAN with a share of 1/ε∞ = 0.322 of unscreened exact exchange; the middle-range hybrid HISS; or plain r²SCAN, whose gap is too narrow. The cell has 190 sites, on r²SCAN's lattice, with one mean-value k-point and smooth cutoffs centred on 510 eV (HSE06 and HISS) and 540 eV (DD-r²SCAN and r²SCAN). Each charge's start came from a search of many sites, shapes and spins in r²SCAN and HSE06, on an earlier build. HSE06 relaxed those starts. To find two states that a downhill path joins, one charge's structure is then given the other charge and relaxed. Each method relaxed both states at those spins, and followed each along the line through the minima, with closed shells kept unpolarised. Lower electronic states were searched for at both minima's structures, and not at the other points. The points take a looser SCF tolerance than the default, which moved a test's energy by under 0.2 meV. Where the carrier leaves its orbital on the defect, the difference of the two curves is extended as a straight line. Levels have Kumagai and Oba's correction (Phys. Rev. B 89, 195205), and count from that method's own band edges. The ions beyond the cell are added, as a second vibration that a point charge displaces, to the relaxation energies, Huang–Rhys factors, light, barriers and cross-sections. Cross-sections follow Alkauskas, Yan and Van de Walle (Phys. Rev. B 90, 075202), on each method's anharmonic curves. All take HSE06's electron–phonon coupling with the bands within 26 meV of the edge, uncorrected for the cell's charge, and a point charge's Sommerfeld factor at HSE06's harmonic mean mass. That analysis is by our own code. There is no spin–orbit coupling, dispersion term, vibrational entropy or narrowing of the gap by vibrations.", "lab_check": {"result": "This kind missed most of the marks that were set before it was compared with measurements. Only its levels passed. The figures are HSE06's, mostly for Si, Ge and GaN, and no gate oxide or silicon nitride was checked.", "levels": "Passed in HSE06 and DD-r²SCAN, and missed in the other two. 55 of 57 were found, and missed by 0.13 eV on average (10% of the gap), and by up to 0.67. DD-r²SCAN's missed by 0.13, HISS's by 0.18 and r²SCAN's by 0.28. Differences within a host missed by 0.14 eV, which is 90% of their mean size, though those over 0.2 eV had the right sign in 93% of pairs. The only three in oxides (Ga₂O₃ and ZnO) were all about 0.4 eV too shallow (34 to 71% of their depth). HSE06's gaps of GaN and AlN are 8% too narrow, and the other hybrids' 5 to 16% too wide. Oxides' gaps may be further off.", "relaxation_energies": "Missed. 20 were too large by 0.17 eV on average (53% of the measured mean), as an offset and not a factor, and the other hybrids' were larger still. In GaN about 0.07 eV of that comes from how the measured ones are defined. Changes within a host were good to 28%, and those over 0.1 eV had the right sign in 96% of pairs. Ten phonon energies were 37% too low, largely as they leave out the ions beyond the cell.", "light": "Missed. All 16 energies were too low, by 0.45 eV on average (17%; DD-r²SCAN's missed by 12% and HISS's by 11%) and by up to 1.3 in ZnO, though changes over 0.2 eV within a host all had the right sign. Ten widths in GaN were within 11% on average, but their order was unreliable.", "cross_sections": "Missed badly. 30 of 44 got a value. The 16 that release under three times their relaxation energy were off by a median factor of 10, and by up to 10⁵. The other 14 were off by a median factor of about 6,000, and by up to 10¹⁰ or more, nearly all too low, as were all 7 at attractive centres.", "barriers": "Missed. The cross-sections' own had a value for only 11, which missed by 0.02 eV on average, or as much as their size. Of the 16 classical barriers on the curves, 8 were under 0.1 eV, and the rest were 0.12 to 2.3 eV. So a high barrier or a small cross-section here doesn't show that the real capture is slow."}, "known_error": "A random sample, of 69 levels of 25 defects, was repeated in HSE06 in a cell about twice as large, at one k-point. In gaps over 2 eV the levels moved by 0.3% of the gap on average, the relaxation energies by 1.5% of their mean and the barriers by 5% of theirs. In narrower gaps those were 1.3%, 7% and 27%, the last mostly in a few cases. Cross-sections typically moved under twofold, but at worst by over 10⁵ (in Ge). By the later, fuller set of those repeats, about one in nine distances between the minima, and one in seven Huang–Rhys factors, moved by 10% or more. Searching 26 crossings in all coordinates changed their barriers by about 20% of their mean, and lowered 5 by over 0.1 eV. In a small cell, VASP's HSE06 repeated 172 sums of the two relaxation energies to 0.3% of their mean in the wider gaps, and to 0.5% in the narrower. In one more it ended in another electronic state, and was 55% higher. A barrier that rests on an extended curve is rough. Searching 61 defects again, with three times the random moves, found a lower state at 7 of their 183 stable charges (4%).", "definitions": "Q is the mass-weighted distance along the straight line from the higher charge's minimum (x = 0) to the lower's (x = 1). A charge's relaxation energy is its energy at the other's structure above its own minimum. Its phonon energy is from the cell's curvature along Q about that minimum, and its Huang–Rhys factor counts the phonons in its relaxation. A barrier on the curves is the least classical energy at which the two states meet, with the carrier at its band's edge. Tunnelling or a crossing off the line can make a real activation energy far lower, and a repulsive centre's field adds to it. Marcus's is (released − λ)²/4λ, for the mean relaxation energy λ, where the two are within twofold. A capture is inverted if it releases more than the final charge's relaxation energy. Light's energies are vertical ones, between the level and that band's edge. They're given where they lie in the gap and both charges keep the carrier on the defect, and don't show that it glows. A width is at half height, for a Gaussian. It takes one vibration along the line for all those in the cell, and so is narrower than they would give wherever soft and stiff ones both take part. A cross-section is for direct capture by many phonons alone, into one final structure, and is the coefficient over √(3kT/m), with the density-of-states mass. It leaves out capture through excited or hydrogen-like states, other vibrations, Auger capture and light, so a real one can be far larger. The carrier is taken to be in its band, though many oxides trap holes by themselves. A host's atom between the sites, with an empty site beside it, has sometimes just swung aside by about 1 Å, with its bonds whole. A small v is a vacancy.", "notes_with_values_in_HSE06_unless_they_name_another_method": ["Some of these results are doubtful; see the notes after them."], "band_gap_eV": {"HSE06": 8.11, "DD-r²SCAN": 10.15, "HISS": 9.45, "r²SCAN": 7.15}, "level_above_valence_band_eV": {"HSE06": 3.7, "DD-r²SCAN": 4.66, "HISS": 4.38, "r²SCAN": 2.71}, "distance_between_the_minima_u½Å": {"HSE06": 1.92, "DD-r²SCAN": 1.9, "HISS": 1.93, "r²SCAN": 1.89}, "longest_move_of_an_atom_Å": {"HSE06": 0.33, "DD-r²SCAN": 0.37, "HISS": 0.37, "r²SCAN": 0.31}, "part_of_each_relaxation_energy_from_ions_beyond_the_cell_eV": 0.39, "states": [{"charge": 1, "net_spin_μB": 0, "structure_in_HSE06": "One H lies between the sites, with 1 O at 1.04 Å. One O lies 0.74 Å from a 4-fold site of O, with 1 H at 1.36 Å, 1 O at 1.42 Å and 2 Al at 1.86 to 2.00 Å. Those two atoms are 1.36 Å apart.", "relaxation_energy_eV": {"HSE06": 2.97, "DD-r²SCAN": 3.34, "HISS": 3.47, "r²SCAN": 2.44}, "phonon_energy_meV": {"HSE06": 113, "DD-r²SCAN": 126, "HISS": 128, "r²SCAN": 102}, "Huang_Rhys_factor": {"HSE06": 26.0, "DD-r²SCAN": 27.0, "HISS": 28.0, "r²SCAN": 24.0}}, {"charge": 0, "net_spin_μB": 1, "structure_in_HSE06": "One H lies between the sites, with 1 O at 1.00 Å. One O lies 0.99 Å from a 4-fold site of O, with 1 H at 1.00 Å, 2 Al at 1.83 to 1.95 Å and 3 O at 1.86 to 2.32 Å. Those two atoms are 1.00 Å apart. Of the host's other atoms, these have drawn apart: Al–O from 1.97 to 2.66 Å.", "relaxation_is_a_rough_one_from_an_extended_curve_in": "HSE06 and r²SCAN", "relaxation_energy_eV": {"HSE06": 4.72, "DD-r²SCAN": 5.24, "HISS": 5.4, "r²SCAN": 4.28}, "phonon_energy_meV": {"HSE06": 100, "DD-r²SCAN": 110, "HISS": 110, "r²SCAN": 95}, "Huang_Rhys_factor": {"HSE06": 47.0, "DD-r²SCAN": 48.0, "HISS": 49.0, "r²SCAN": 45.0}}], "electron_capture": {"reaction": "H_i–O_i(+1) + e⁻ → H_i–O_i(0)", "centre": "attractive", "energy_released_eV": {"HSE06": 4.42, "DD-r²SCAN": 5.49, "HISS": 5.07, "r²SCAN": 4.44}, "barrier_rests_on_an_extended_curve_in": "HSE06, DD-r²SCAN and r²SCAN", "barrier_on_the_curves_eV": {"HSE06": 0.01, "DD-r²SCAN": 0.0, "HISS": 0.01, "r²SCAN": 0.0}, "Marcus's_barrier_eV": {"HSE06": 0.02, "DD-r²SCAN": 0.08, "HISS": 0.02, "r²SCAN": 0.09}, "emitted_light_eV": {"DD-r²SCAN": 0.25}, "absorbed_light_that_frees_the_carrier_eV": {"HSE06": 7.39, "DD-r²SCAN": 8.83, "HISS": 8.53, "r²SCAN": 6.88}, "doubts_on_the_cross_section": "The coupling along the line is very weak, as it is where symmetry forbids it, so other vibrations, or a band just past the edge, may carry the capture. An attractive centre often captures much faster through its hydrogen-like states.", "direct_multiphonon_cross_section_at_300_K_cm²": {"HSE06": 2e-16, "DD-r²SCAN": 1.8e-16, "HISS": 1.8e-16, "r²SCAN": 2.2e-16}, "its_range_among_the_hybrids_in_decades": 0.0, "in_HSE06": {"coupling_eV_per_u½Å": 0.0036, "coupling_taken_at": "H_i–O_i(0)", "Sommerfeld_factor_at_300_K": 10.0, "coefficient_at_300_K_cm³_per_s": 3.8e-09, "cross_section_cm²": {"150 K": 4.1e-16, "450 K": 1.3e-16}, "its_activation_energy_near_300_K_eV": -0.03}}, "hole_capture": {"reaction": "H_i–O_i(0) + h⁺ → H_i–O_i(+1)", "centre": "neutral", "energy_released_eV": {"HSE06": 3.7, "DD-r²SCAN": 4.66, "HISS": 4.38, "r²SCAN": 2.71}, "barrier_on_the_curves_eV": {"r²SCAN": 0.02}, "Marcus's_barrier_eV": {"HSE06": 0.0, "DD-r²SCAN": 0.01, "HISS": 0.0, "r²SCAN": 0.03}, "emitted_light_eV": {"HSE06": 0.72, "DD-r²SCAN": 1.31, "HISS": 0.91, "r²SCAN": 0.27}, "its_width_at_0_K_eV": {"DD-r²SCAN": 0.89}, "absorbed_light_that_frees_the_carrier_eV": {"DD-r²SCAN": 9.89}, "doubts_on_the_cross_section": "The coupling along the line is very weak, as it is where symmetry forbids it, so other vibrations, or a band just past the edge, may carry the capture. In HSE06, DD-r²SCAN and HISS the curves cross close to the minimum at which the coupling was taken, where a coupling that is linear in the move vanishes, so the cross-section may be off tenfold or more, mostly by being too small.", "direct_multiphonon_cross_section_at_300_K_cm²": {"HSE06": 1.2e-21, "DD-r²SCAN": 8.2e-23, "HISS": 6.2e-22}, "its_range_among_the_hybrids_in_decades": 1.2, "in_HSE06": {"coupling_eV_per_u½Å": 0.0003, "coupling_taken_at": "H_i–O_i(0)", "Sommerfeld_factor_at_300_K": 1.0, "coefficient_at_300_K_cm³_per_s": 9.2e-15, "cross_section_cm²": {"150 K": 1.6e-21, "450 K": 1.1e-21}, "its_activation_energy_near_300_K_eV": -0.01}}, "agreement_between_methods": {"the_level_lies": {"in the gap's lower half": "HSE06, DD-r²SCAN, HISS and r²SCAN"}, "the_lower_barrier_on_the_curves_is": {"the electron's": "HSE06, DD-r²SCAN and HISS", "neither, within 0.05 eV or both too high": "r²SCAN"}, "the_electron's_capture_is": {"not inverted": "HSE06 and HISS", "inverted": "DD-r²SCAN and r²SCAN"}, "the_hole's_capture_is": {"inverted": "HSE06, DD-r²SCAN, HISS and r²SCAN"}, "range_of_λ_among_the_hybrids_as_percent_of_its_mean": 14}, "atoms_in_HSE06": {"orbital_that_takes_the_carrier": "By Löwdin's projections at x = 0.5 and one k-point, which can make like atoms differ, it has 48% on O3 (mostly p) and 41% on O1 (mostly p), and 1% on the half of the atoms that is furthest from the defect.", "bonds_and_near_distances_that_change_most_Å_from_+1_to_0": ["O3–O1 1.420 → 1.863", "O2–H1 1.036 → 1.416", "O1–H1 1.363 → 0.998", "O2–Al7 2.077 → 1.951", "O3–Al6 1.967 → 1.887", "O4–Al8 1.900 → 1.827"], "columns": "atom | place at x = 0, in Å from the defect's middle | move to x = 1, in Å | moments at x = 0 and 1, in μB | Bader charges likewise", "nearest_atoms": ["O1 | 0.47 0.12 -0.48 | 0.00 0.20 0.16 | 0.00 0.33 | -0.89 -1.30", "H1 | -0.47 -0.12 0.48 | 0.19 0.20 -0.19 | 0.00 0.01 | 0.63 0.63", "O2 | -1.06 -0.47 1.25 | 0.00 -0.06 0.05 | 0.00 0.00 | -1.59 -1.68", "O3 | 0.51 -1.02 -1.32 | -0.03 -0.10 -0.18 | 0.00 0.55 | -0.87 -1.20", "Al1 | -0.35 1.08 -1.84 | 0.04 -0.07 0.02 | 0.00 0.00 | 2.59 2.59", "Al2 | 2.14 -0.40 0.48 | -0.04 0.02 -0.01 | 0.00 0.00 | 2.59 2.59", "Al3 | -0.26 1.04 2.23 | 0.00 -0.05 -0.02 | 0.00 0.00 | 2.58 2.58", "Al4 | -0.33 -2.13 -0.14 | 0.03 0.10 -0.02 | 0.00 0.01 | 2.58 2.58", "O4 | 1.39 1.08 1.35 | 0.07 0.01 0.10 | 0.00 0.02 | -1.71 -1.70", "O5 | -1.97 0.82 -0.95 | 0.01 -0.01 0.00 | 0.00 0.00 | -1.72 -1.72", "Al5 | -2.76 -0.44 0.36 | 0.06 -0.02 0.03 | 0.00 0.00 | 2.59 2.59", "Al6 | 2.13 -0.52 -2.32 | -0.04 -0.02 0.01 | 0.00 0.01 | 2.59 2.59", "Al7 | -0.26 -1.83 2.59 | -0.03 0.02 -0.04 | 0.00 0.00 | 2.59 2.59", "O6 | 1.41 -2.00 -3.17 | 0.04 -0.02 -0.07 | 0.00 0.04 | -1.71 -1.70", "Al8 | 2.12 2.32 2.59 | 0.00 0.00 0.03 | 0.00 0.00 | 2.59 2.59"]}, "curves_in_HSE06": {"columns": "x | Q in u½Å | the cell's energy in eV above its own minimum, of H_i–O_i(+1) | of H_i–O_i(0). Brackets mark a point that the curve leaves out, as one charge's electrons are changing their state there or before it, and a dash one that wasn't obtained.", "points": ["-0.54 | -1.04 | 2.648 | –", "-0.42 | -0.81 | 1.440 | –", "-0.30 | -0.57 | 0.631 | –", "-0.19 | -0.36 | 0.227 | (4.756)", "0.00 | 0.00 | 0.000 | (4.350)", "0.25 | 0.48 | 0.278 | 2.393", "0.50 | 0.96 | 0.909 | 1.029", "0.75 | 1.44 | 1.695 | 0.259", "1.00 | 1.92 | 2.578 | 0.000", "1.19 | 2.27 | 3.342 | 0.157", "1.36 | 2.61 | 4.223 | 0.627", "1.52 | 2.92 | 5.301 | 1.433", "1.68 | 3.22 | (6.680) | 2.640"]}, "host_crystal": {"primitive_cell_Å": ["-4.7596 0.0000 0.0000", "2.3798 -4.1219 0.0000", "-2.3798 1.3740 4.3321"], "supercell_matrix": [[-2, -3, -1], [0, 2, -1], [3, 0, -1]], "nearest_image_Å": 12.7, "means_over_directions_in_r²SCAN": {"optical_permittivity": 3.1, "static_permittivity": 10.1, "mean_longitudinal_optical_phonon_meV": 108}, "masses_of_one_band_and_valley_in_HSE06": {"electron": {"density_of_states": 0.38, "harmonic_mean": 0.38}, "hole": {"density_of_states": 2.1, "harmonic_mean": 0.9}}}, "notes_on_the_results": {"notes_with_values_in_HSE06_unless_they_name_another_method": ["At the other charge's structure H_i–O_i(+1) has a lower electronic state than the one whose values are given: by 0.09 eV in DD-r²SCAN (net spin 0 μB).", "H_i–O_i(0) is never the lowest charge (a negative U), by at least 0.16 eV: +1 and -1 are equal at 3.53 eV from the valence band's edge.", "When the lowest H_i–O_i(0) was given a hole, it relaxed to a state 0.10 eV above the lowest H_i–O_i(+1)."]}, "run_times": ["HSE06 relaxation and search for lower electronic states in our DFT code, 4 runs (192 atoms): 20 to 31 s each on one H100.", "HSE06 in our DFT code: both charges' relaxations, the points of both curves, and the searches for lower electronic states (192 atoms): 140 s on one H100.", "HSE06 relaxation of the perfect supercell, and band edges in the primitive cell, in our DFT code (190 atoms): 22 s on one H200.", "HSE06 electron–phonon couplings with the band edges in our DFT code (192 atoms): 123 s on one H100.", "DD-r²SCAN in our DFT code: both charges' relaxations, the points of both curves, and the searches for lower electronic states (192 atoms): 230 s on one H100.", "DD-r²SCAN relaxation of the perfect supercell, and band edges in the primitive cell, in our DFT code (190 atoms): 14 s on one H200.", "HISS in our DFT code: both charges' relaxations, the points of both curves, and the searches for lower electronic states (192 atoms): 209 s on one H100.", "HISS relaxation of the perfect supercell, and band edges in the primitive cell, in our DFT code (190 atoms): 28 s on one H200.", "r²SCAN in our DFT code: both charges' relaxations, the points of both curves, and the searches for lower electronic states (192 atoms): 726 s on 32 vCPUs (Intel Xeon 6975P-C).", "r²SCAN relaxation of the perfect supercell, and band edges in the primitive cell, in our DFT code (190 atoms): 12 s on 32 vCPUs (AMD EPYC)."]}